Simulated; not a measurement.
{"defect": "a vacancy of O", "passivant": "Cl", "place": "0.2 Å into the amorphous HfO₂ from interface 1, amorphous InGa₃Zn₂O₈ under amorphous HfO₂", "stack": "amorphous HfO₂ on amorphous InGa₃Zn₂O₈", "series": ["the passivants of one O vacancy (at O113, a vacancy of O) in a stack of amorphous HfO₂ on amorphous InGa₃Zn₂O₈, by the passivant", "Cl, at the vacancy that O113 leaves in a stack of amorphous HfO₂ on amorphous InGa₃Zn₂O₈, and in stacks made from the same glass, by the channel's share of In among In and Ga"], "model": "The clean cell has 260 atoms and is 11.0 × 11.0 Å in the plane. It repeats 14 Å of amorphous InGa₃Zn₂O₈ and 12 Å of amorphous HfO₂, with no vacuum. The periodic stack has 14 Å of amorphous InGa₃Zn₂O₈ and 12 Å of amorphous HfO₂, with two abrupt interfaces and no hydrogen. Both glasses were melted and quenched together, with walls to keep their cations from mixing, on the learned potential NEP89, and then annealed on the learned potential PET-MAD, while a restraint kept the layers from polarising along the normal. This one was chosen from 8 that r²SCAN relaxed, by their energies, gaps, built-in fields and odd coordinations. It was quenched as InGaZnO₄, and Ga then replaced half of the In, evenly in depth and on the sites with fewer neighbours. r²SCAN aged it by keeping whichever of 601 local disturbances lowered it, and relaxed its atoms and its period at a fixed area. The glass rearranged on that replacement, with atoms moving by up to 2.3 Å, so a site may have other neighbours than in the InGaZnO₄ stack. It is one model of many possible local structures.", "method": "Plane-wave PAW DFT in our DFT code, with waves that fade out about a cutoff of 510 eV and end at 561, the one k-point (¼, ¼, ¼) and 0.01 eV of Gaussian smearing. The meta-GGA r²SCAN and the screened hybrid HSE06 each relaxed all the atoms, at a fixed lattice. The learned potential PET-MAD, which knows no charge, relaxed 36 starts of the bare defect and 46 with the passivant, and proposed their forms. Rough neutral single points, and then the relaxed states' orbitals, suggested which charges could be stable with the Fermi level between about 0.0 and 4.5 eV on HSE06's scale below. No charge past ±4 was tried, nor past ±2 in a cell that differs from the clean one only by an O atom or an added H. r²SCAN relaxed the likeliest forms, and any that were built by rule, with the charge +2, +1 or 0 when bare and +1 or 0 with the passivant. In each charge that the bare defect or the passivated one held, it also relaxed any new form among the lowest two that another learned potential found from those forms and 32 or more distortions. For the bare and the passivated defect that search had two rounds, whose starts and forms are counted together, repeats included. The second had more and other distortions, and handed up to twice as many forms to r²SCAN. HSE06 relaxed the lowest of them, and further starts. Each charge's lowest state was then solved again with a free spin and a search for lower electronic states. A charge counts only if it stays at the defect, and its periodic images are removed by this study's own solution of Komsa and Pasquarello's model for layered dielectrics. The single points are only of the charges that HSE06 holds. So small a cell can't show a shallow level. A layer's band edges are calculated apart, in the same functional on a k-mesh, and lined up by the potential at its inner atoms. They are the bulk material's, and lack a thin layer's confinement, though a monolayer's are those of the lone sheet. A crystal's have r²SCAN's shift from spin–orbit coupling, which nothing else has, and a glass's lie in the tails of its bands. No energy has vibrations or temperature.", "known_errors": "Against 10 measured activation energies of H₂'s reaction with dangling bonds and of the H's loss, with zero-point terms, HSE06 was 0.35 eV off on average (16% of their size). That missed our marks, but beat predicting no change between like cases. The others' mean misses were: HISS 0.36 eV (17%), r²SCAN 0.39 eV (18%). At the Si and Ge of a channel, its barriers counted from H₂ in the gas were on average 0.33 eV too low (21%), and its energies to free an H atom 0.48 eV too high (18%). Some of the measured barriers count from H₂ dissolved in the oxide, which could move that first error by 0.1 eV (6%) either way. Those are all in Si, SiGe, SiC or SiO₂, and no other material's, passivant's or step's energy was checked. r²SCAN's anharmonic X–H stretches were on average 2.6% from 12 measured ones, some of them on free surfaces. That failed our check, as it did no better between like cases than predicting no change. Against 10 measured levels of dangling bonds at Si and SiC under SiO₂, HSE06 was 0.58 eV off on average (28% of the gap). That failed our check, as it did no better between like cases than predicting no change. On Si its +1/0 levels were on average 0.31 eV too low (28%), and its 0/−1 levels 0.13 eV too high (12%). On SiC those of a C adatom over a second-layer C, which may not be the measured centre, were 2.01 eV too high (62%). Against 46 measured levels of main-group defects in bulk crystals, placed in the middle of such stacks' channels, HSE06 gave a value for 43, and was 0.13 eV off on average (7% of the gap). That missed our marks, but beat predicting no change between like cases. Against 24 measured levels of transition metals placed likewise, HSE06 was 0.18 eV off on average (13% of the gap). That passed our check. Against 9 measured levels in insulators, which are less surely assigned, HSE06 gave a value for 7, and was 0.54 eV off on average (8% of the insulator's calculated gap), mostly too low. That missed our marks, but beat predicting no change between like cases. Against 36 measured valence offsets at insulators, HSE06 was 0.73 eV off on average (36% of their size), mostly too low. That missed our marks, but beat predicting no change between like cases. HSE06's isotropic hyperfine couplings were a median of 22% from 9 measured ones. That missed our marks, but beat predicting no change between like cases. A 4×4 k-mesh moved r²SCAN's formation energies of seven defects by up to 0.03 eV (about 1%) in a stack on Si that is 12 Å wide, and a Si vacancy's by 0.18 eV (about 5%) in one of 11 Å. The search for forms had one round unless the method says two, and it can miss a lower one, above all in a glass. After one round, a harder search put some charge over 0.1 eV lower in r²SCAN in 18 of 70 random defects, by 0.55 eV on average (19% of those formation energies) and up to 1.3. After two, a third round did so in 8 of 50 others, by 0.47 eV on average (23% of those formation energies) and up to 1.0. A state with fewer than two unpaired electrons had our DFT code's light search for lower electronic states, and its standard one lowered none of 180 such states. In 139 defects, VASP's r²SCAN levels on the same structures differed by 0.02 eV on average (0.8% of the first layer's HSE06 gap). In 73 cases drawn at random, a wider search from another seed found a passivated form over 0.1 eV lower in r²SCAN for 21, by up to 3.44 eV (74% of its binding energy). In 69 cases, VASP's r²SCAN binding energy on the same structures differed by 0.03 eV on average (0.5%).", "notes": ["In HSE06 the valence band of amorphous HfO₂ reaches into the gap of amorphous InGa₃Zn₂O₈, to 0.56 eV, so a level or a Fermi level under that lies in that band.", "Bare: In HSE06's charge +2 the stack has rebonded well beyond the defect, and an atom over 5 Å away has moved by over 1 Å. Its energy and levels include that rearrangement.", "Bare: No vacancy was annealed. An ionic glass can close up around an ionised one, so charge +2 may reach lower forms, which would raise its levels. In two bulk cells of amorphous IGZO, anneals gained 0.5 to 0.9 eV, though much of that may have been the glass's own ageing.", "Bare: The defect may have further levels in its own layer's wider gap, since a charge whose orbital lies in the bands of amorphous InGa₃Zn₂O₈ can't be kept on it here.", "Bare: At a level outside the gap of amorphous InGa₃Zn₂O₈, one of the two charges would in time give its carrier to those bands. It stays at the defect here, since this thin cell's gap is wider or its own atoms hold it.", "With the passivant: Other charges were tried only in r²SCAN, which gave none that HSE06 took up. This cell can't show a shallow level."], "conventions": "Edges, levels and orbitals count from each functional's own valence edge of amorphous InGa₃Zn₂O₈, where that layer comes nearest to the bare defect. A built-in field makes that edge vary with depth, which moves any energy that changes the charge. A binding energy is what it takes to remove the passivant, and a reaction energy is negative where passivation gives energy off. An energy at an edge or at mid-gap has the Fermi level there in amorphous InGa₃Zn₂O₈, and each defect in its lowest held charge. Atoms keep their numbers in the clean stack, added ones follow those, and z runs across the layers. Each near atom is at its periodic image nearest the defect, so a bond may cross the cell's edge. An IAO charge is an atom's charge in our DFT code's intrinsic atomic orbitals.", "band_edges_eV": {"HSE06": {"amorphous InGa₃Zn₂O₈": {"valence": 0.0, "conduction": 2.86}, "amorphous HfO₂": {"valence": 0.56, "conduction": 6.11}}, "HISS": {"amorphous InGa₃Zn₂O₈": {"valence": 0.0, "conduction": 3.81}, "amorphous HfO₂": {"valence": 0.59, "conduction": 6.95}}, "TASK": {"amorphous InGa₃Zn₂O₈": {"valence": 0.0, "conduction": 2.71}, "amorphous HfO₂": {"valence": 0.42, "conduction": 5.74}}, "r²SCAN": {"amorphous InGa₃Zn₂O₈": {"valence": 0.0, "conduction": 1.71}, "amorphous HfO₂": {"valence": 0.45, "conduction": 4.89}}}, "binding_energy_eV": {"against a free Cl atom": {"at the valence edge": {"HSE06": -0.72, "HISS": -1.18, "r²SCAN": 0.53}, "at mid-gap": {"HSE06": 0.71, "HISS": 0.72, "r²SCAN": 1.38}, "at the conduction edge": {"HSE06": 2.14, "HISS": 2.63, "r²SCAN": 2.24}}}, "reaction_energy_at_mid-gap_eV": {"exchanging atoms with Cl₂ molecules": {"HSE06": 0.6, "HISS": 0.48, "r²SCAN": -0.09}}, "effect on the gap of amorphous InGa₃Zn₂O₈": {"bare, it has the charge +2 across the gap, as a fixed charge or an ionised donor; with the passivant, it has the charge +1 across the gap, as a fixed charge or an ionised donor": ["HSE06", "HISS", "r²SCAN"]}, "lowest_held_charges_as_the_Fermi_level_rises_through_that_gap": {"bare": {"HSE06": ["+2"], "HISS": ["+2"], "TASK": ["+2"], "r²SCAN": ["+2"]}, "passivated": {"HSE06": ["+1"], "HISS": ["+1"], "r²SCAN": ["+1"]}}, "charge_transition_levels_eV": {"bare": {"+2/0": {"HSE06": 3.86, "HISS": 4.52, "TASK": 3.31, "r²SCAN": 2.97}}, "passivated": "No deep level was found."}, "agreement_of_the_functionals": {"spread_of_the_binding_energy_at_mid-gap": "0.67 eV, or 94% of HSE06's binding energy", "all_give_the_reaction_with_the_elements_one_sign": false, "all_give_one_effect_on_the_gap": true}, "bare_at_mid-gap_in_HSE06": [{"charge": "+2", "net_spin_moment_mu_B": 0, "atoms": [{"atom": "Hf144", "bonds_angstrom": {"O193": 2.007, "O128": 2.008, "O91": 2.028, "O237": 2.049, "O212": 2.17, "O195": 2.194}, "iao_charge": 1.53, "iao_charge_in_the_clean_stack": 1.48}, {"atom": "Hf178", "bonds_angstrom": {"O88": 1.937, "O193": 1.986, "O242": 2.099, "O137": 2.117, "O117": 2.19, "O97": 2.47, "O252": 2.775}, "iao_charge": 1.55, "iao_charge_in_the_clean_stack": 1.55}, {"atom": "In23", "bonds_angstrom": {"O90": 2.08, "O114": 2.09, "O259": 2.229, "O91": 2.244, "O212": 2.318, "O196": 2.356}, "iao_charge": 1.2, "iao_charge_in_the_clean_stack": 1.18}, {"atom": "Ga2", "bonds_angstrom": {"O78": 1.877, "O249": 1.9, "O90": 1.911, "O212": 1.993, "O195": 2.099}, "iao_charge": 1.08, "iao_charge_in_the_clean_stack": 1.06}, {"atom": "O91", "bonds_angstrom": {"Hf144": 2.028, "Hf147": 2.029, "In23": 2.244}, "bond_angles_degrees": [102.3, 104.1, 143.9], "iao_charge": -0.78, "iao_charge_in_the_clean_stack": -0.76}, {"atom": "O114", "bonds_angstrom": {"Ga33": 1.895, "Zn51": 1.985, "In23": 2.09}, "bond_angles_degrees": [91.7, 93.8, 104.0], "iao_charge": -0.97, "iao_charge_in_the_clean_stack": -0.94}, {"atom": "Hf161", "bonds_angstrom": {"O229": 1.989, "O137": 2.042, "O72": 2.043, "O210": 2.136, "O213": 2.144}, "iao_charge": 1.64, "iao_charge_in_the_clean_stack": 1.66}, {"atom": "Hf164", "bonds_angstrom": {"O221": 1.925, "O248": 2.014, "O198": 2.101, "O88": 2.114, "O117": 2.132, "O73": 2.461}, "iao_charge": 1.57, "iao_charge_in_the_clean_stack": 1.61}], "distances_across_the_defect_angstrom": {"Hf144–In23": 3.37, "Hf144–Hf178": 3.53, "Hf178–In23": 4.43}, "new_bonds_angstrom": {"O73–Hf164": 2.46, "Hf173–O201": 2.24, "Hf178–O242": 2.1, "Hf178–O252": 2.77}, "broken_bonds_angstrom": {"Ga2–O91": 2.72, "O114–Hf161": 2.88, "Hf164–O201": 3.55, "Hf166–O221": 3.18, "Hf172–O242": 3.23, "Hf176–O221": 3.01, "Hf179–O193": 3.75}, "largest_move_of_a_host_atom_angstrom": {"within 5 Å": 1.35, "beyond": 1.04}, "included_correction_for_periodic_images_eV": 0.07}], "passivated_in_HSE06": [{"charge": "+1", "net_spin_moment_mu_B": 0, "atoms": [{"atom": "Cl261", "bonds_angstrom": {"Hf144": 2.652, "In23": 2.683, "Hf178": 2.721}, "bond_angles_degrees": [78.2, 80.3, 118.3], "iao_charge": -0.27}, {"atom": "Ga2", "bonds_angstrom": {"O78": 1.863, "O212": 1.901, "O249": 1.911, "O90": 1.924, "O195": 2.166}, "iao_charge": 1.08, "iao_charge_in_the_clean_stack": 1.06}, {"atom": "O91", "bonds_angstrom": {"Hf147": 2.029, "Hf144": 2.03, "In23": 2.26}, "bond_angles_degrees": [103.2, 103.4, 136.1], "iao_charge": -0.78, "iao_charge_in_the_clean_stack": -0.76}, {"atom": "In23", "bonds_angstrom": {"O90": 2.085, "O259": 2.111, "O196": 2.145, "O91": 2.26, "O212": 2.355, "Cl261": 2.683}, "iao_charge": 1.15, "iao_charge_in_the_clean_stack": 1.18}, {"atom": "O114", "bonds_angstrom": {"Ga33": 1.898, "Zn51": 1.981, "Hf161": 2.012}, "bond_angles_degrees": [93.6, 119.0, 125.6], "iao_charge": -0.93, "iao_charge_in_the_clean_stack": -0.94}, {"atom": "Zn51", "bonds_angstrom": {"O257": 1.863, "O209": 1.964, "O114": 1.981}, "bond_angles_degrees": [82.4, 92.1, 165.3], "iao_charge": 1.52, "iao_charge_in_the_clean_stack": 1.54}, {"atom": "O196", "bonds_angstrom": {"Ga12": 1.837, "In34": 2.121, "In23": 2.145}, "bond_angles_degrees": [98.5, 122.0, 139.6], "iao_charge": -0.83, "iao_charge_in_the_clean_stack": -0.9}, {"atom": "Zn60", "bonds_angstrom": {"O72": 1.954, "O82": 2.001, "O213": 2.044, "O259": 2.046}, "bond_angles_degrees": [84.7, 89.9, 100.9, 102.7, 109.9, 157.9], "iao_charge": 1.52, "iao_charge_in_the_clean_stack": 1.51}], "new_bonds_angstrom": {"In23–Cl261": 2.68, "Zn60–O213": 2.04, "O64–Hf173": 2.2, "Hf144–Cl261": 2.65, "Hf178–O242": 2.11, "Hf178–Cl261": 2.72}, "broken_bonds_angstrom": {"Ga2–O91": 2.61, "In23–O114": 3.1, "Zn51–O196": 2.94, "Zn60–O109": 2.62, "O89–Hf173": 3.15, "Hf172–O242": 3.36}, "largest_move_of_a_host_atom_angstrom": {"within 5 Å": 1.17, "beyond": 0.77}, "included_correction_for_periodic_images_eV": 0.0, "near_atoms_angstrom": {"Cl261": [0.0, 0.0, 0.0], "Hf144": [2.4, 1.0, 0.5], "In23": [1.54, -1.37, -1.72], "Hf178": [0.19, -0.58, 2.65], "O193": [1.21, 1.17, 2.26], "O212": [2.17, 0.9, -1.72], "O114": [-1.13, -2.6, -0.71], "O257": [-2.93, -0.55, -0.21], "O117": [-1.67, 0.47, 2.45], "Zn51": [-2.19, -1.29, -1.76], "O91": [2.96, -0.87, -0.04], "Zn57": [-0.03, 2.88, 1.18], "Ga12": [0.72, 1.35, -2.76], "O196": [0.25, -0.39, -3.13], "O242": [1.54, -2.05, 1.96], "O227": [-0.72, 2.28, -2.26], "O237": [1.65, 2.86, 0.11], "O259": [1.73, -3.2, -0.68], "Hf161": [-1.79, -3.61, 0.9], "Ga33": [-0.58, -3.56, -2.25], "Hf147": [3.22, -2.65, 0.9], "O209": [-1.68, -2.46, -3.24], "Ga2": [3.98, 0.43, -2.06], "O90": [3.38, -1.29, -2.69], "O195": [4.19, 1.84, -0.44], "In34": [-1.18, -0.87, -4.62], "O72": [-0.22, -4.78, 1.43], "Zn60": [0.91, -5.0, -0.15], "O213": [-0.86, -5.01, -1.18], "O78": [-5.46, -0.43, -1.5], "O82": [2.11, 5.07, -1.45], "O249": [4.53, 1.02, -3.79]}}], "higher_forms_with_the_passivant": {"charge +1": {"r²SCAN": [{"eV_higher": 0.03, "net_spin_moment_mu_B": 0, "new_bonds_angstrom": {"In23–Cl261": 2.78, "O73–Hf164": 2.59, "Hf144–Cl261": 2.68, "Hf171–O255": 2.61, "Hf173–O201": 2.29, "Hf178–O242": 2.11, "Hf178–Cl261": 2.68}, "broken_bonds_angstrom": {"Ga2–O91": 2.69, "Ga2–O195": 2.46, "Zn57–O193": 2.5, "Hf164–O201": 3.42, "Hf172–O242": 3.3}}, {"eV_higher": 0.32, "net_spin_moment_mu_B": 0, "new_bonds_angstrom": {"In23–Cl261": 2.82, "Hf144–Cl261": 2.64, "Hf178–Cl261": 2.71}, "broken_bonds_angstrom": {"Ga2–O91": 2.97}}]}}, "charges_tried_and_not_held_with_the_passivant": {"r²SCAN": {"0": "an electron lay in the stack's own empty states, wholly or in part"}}, "run_times": ["r²SCAN relaxation in our DFT code, 22 runs (259 to 260 atoms): 140 to 684 s each on 16 vCPUs (AMD EPYC, Intel Xeon).", "search of the defect's forms with the learned potential PET-MAD, 4 runs (259 to 260 atoms): 162 to 244 s each on 16 vCPUs (AMD EPYC, Intel Xeon).", "r²SCAN single point with a search for lower states in our DFT code, 4 runs (259 to 260 atoms): 181 to 286 s each on 32 vCPUs (AMD EPYC).", "r²SCAN rough single points on the proposed forms in our DFT code, 8 runs (259 to 260 atoms): 104 to 243 s each on 16 vCPUs (AMD EPYC).", "relaxations with a learned potential, and not DFT, 6 runs (259 to 260 atoms): 9 to 16 s each on one shared H100.", "HSE06 relaxation in our DFT code (260 atoms): 405 s on 32 vCPUs (AMD EPYC).", "HSE06 single point with a search for lower states in our DFT code (260 atoms): 1,134 s on 32 vCPUs (AMD EPYC).", "HSE06 relaxation in our DFT code, 3 runs (259 to 260 atoms): 26 to 63 s each on one H200.", "HSE06 relaxation in our DFT code, 2 runs (259 to 260 atoms): 25 to 26 s each on one H100.", "HSE06 single point with a search for lower states in our DFT code, 3 runs (259 to 260 atoms): 59 to 63 s each on one H200.", "HISS single point with a search for lower states in our DFT code, 2 runs (259 to 260 atoms): 78 to 87 s each on one H200.", "HISS single point with a search for lower states in our DFT code (260 atoms): 1,857 s on 32 vCPUs (Intel Xeon).", "HISS single point with a search for lower states in our DFT code (259 atoms): 101 s on one H100.", "TASK single point with a search for lower states in our DFT code, 3 runs (259 to 260 atoms): 168 to 363 s each on 32 vCPUs (AMD EPYC)."]}